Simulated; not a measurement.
{"formula": "Zr3Te", "space_group": "I-4", "property": "dilute substitutional solute", "of": {"solute": "Bi"}, "method": {"name": "r²SCAN supercell, relaxed in a fixed cell and corrected for its strain", "program": "dft", "known_error": "In pure non-magnetic metals, plain r²SCAN missed 22 measured heats of solution by 0.13 eV on average and up to 0.5, 32 changes of volume by 0.6 Å³ and up to 3.8, with transition metals' the worst, and 18 bindings with a vacancy by 0.07 eV and up to 0.2, and all three heats at saturation were 0.3 to 0.7 eV too high; no compound was checked."}, "notes": ["One atom of Bi took the place of one of Te or Zr in a supercell of 48 atoms that repeats every 11.4 Å, and the atoms were relaxed in the fixed cell. Each of four unlike sites was calculated.", "An element's sites are numbered in the order in which the structure lists them.", "The values leave out spin–orbit coupling."], "structure": {"cell": {"a": 11.391, "c": 5.665}, "sites": [["Zr", "8g", 0.0196, 0.1414, 0.2278], ["Zr", "8g", 0.0823, 0.6031, 0.0386], ["Zr", "8g", 0.1856, 0.7172, 0.487], ["Te", "8g", 0.0329, 0.2113, 0.7265]], "relaxed_in": "r²SCAN", "starting_structure": "a calculated one from the Materials Project"}, "values": {"replaces": "Te", "heat_of_solution_from_its_element_eV": -1.29, "chemical_potential_of_the_replaced_atom_for_that_heat_from_its_element_eV": -2.31, "heat_of_solution_at_saturation_eV": 0.0, "change_of_volume_Å3_per_solute_atom": 4.4}, "ground_state": {"method": "r²SCAN", "program": "dft", "energy_above_hull_meV_per_atom": 0, "magnetic_order": "none"}, "notes_on_the_results": {"notes": ["Its heat of solution on Te is −1.29 eV, counted from rhombohedral Bi (space group R-3m), so dissolving it gives off heat. That is for the growth of the host that favours the solute most, with a chemical potential, counted from the element at 0 K, of −2.31 eV for Te, in equilibrium with elemental Zr. The heat would be 0.51 eV on Zr2, 0.75 eV on Zr3 and 1.64 eV on Zr1, in the growth that favours each. So those differences needn't be site preferences. The Bi prefers the site of Te to that of Zr2 by 1.88 eV where the host is grown poorest in Te, and the site of Te to that of Zr2 by 1.56 eV where it is poorest in Zr. At saturation the heat on Te is 0.00 eV, with chemical potentials, counted from the elements at 0 K, of −1.16 eV for Bi and −2.17 eV for Te, in equilibrium with solid Zr₃Bi from the Materials Project. With little or no cost even then, it may dissolve far beyond the dilute limit, or form a compound that isn't listed.", "With the Bi on Te, relaxing moves the nearest atoms: 9 Zr by 0.04 Å outwards on average. The Bi ends 0.03 Å off the site, and as nearest neighbours has 9 Zr at 2.94 to 3.16 Å. By the cell's stress and the host's bulk modulus, each atom of Bi would swell the crystal by 4.4 Å³, or 19% of a mean atom's volume. This state has no moments, and no run started with one on the solute.", "On Zr2 the Bi would change the volume by +6.3 Å³, and has 8 Zr at 2.99 to 3.51 Å and 2 Te at 3.31 to 3.42 Å. On Zr3 it would change the volume by +5.2 Å³, and has 9 Zr at 2.99 to 3.52 Å and 3 Te at 3.19 to 3.43 Å. On Zr1 it would change the volume by +9.5 Å³, and has 8 Zr at 3.02 to 3.66 Å and 4 Te at 3.07 to 3.32 Å.", "No site between the atoms was calculated. Each cell was relaxed again after the Bi had been pushed 0.3 Å off its place, so that no symmetry could hold it. That gained no more than 0.02 eV. A lower form may still have been missed. Zero-point motion and the entropy of vibrations are left out."]}, "run_times": {"this_property": ["Choice of a supercell: 3 s on 16 vCPUs (AMD EPYC).", "r²SCAN single point (16 atoms, 375 k-points): 31 s on 16 vCPUs (AMD EPYC).", "r²SCAN single point, 10 runs: from 14 s (16 atoms, 375 k-points) to 3.6 min (48 atoms, 5×5×5 k-mesh) on 16 vCPUs (AMD EPYC), summing to 22 min.", "r²SCAN relaxation in a fixed cell, 12 runs (48 atoms, 16 k-points): from 52 s (5 steps) to 75 s (8 steps) on 16 vCPUs, summing to 12 min.", "Together these used 9.3 vCPU-hours.", "Its runs, timed or not, include those on the perfect crystal, but not any shared ones behind its elements' energies and its competing phases."]}}